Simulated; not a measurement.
{"formula": "MnFe4Ru", "space_group": "F-43m", "property": "magnetocrystalline anisotropy and orbital moments", "method": {"name": "r²SCAN with spin–orbit coupling, by second variation with a local stand-in for r²SCAN's exchange–correlation kernel in the spins' response", "program": "dft", "known_error": "We haven't tested its orbital moments against measurements."}, "notes": ["Orbital moments are means over a site's atoms, within atomic spheres, in second variation, and positive where parallel to the atom's spin.", "The finest k-mesh has 512 points, with 54 empty bands and a smearing of 0.1 eV.", "The remaining notes are on the crystal's structure and ground state.", "r²SCAN puts the magnetic metals Cr, Fe and Co too low in energy beside many of their compounds, so one that has been made can seem unstable, most of all where that element is among its competing phases.", "r²SCAN can give a metal moments that are too large, or that the real one lacks, and can choose the wrong order."], "caution": "The crystal's structure or ground state is in some doubt; see the notes after the results.", "values": {"anisotropy_constant_MJ_per_m3": null, "spin_magnetisation_T": 1.12, "orbital_moments_μB": {"spins along a": {"Mn": 0.011, "Fe": 0.042, "Ru": 0.013}}}, "structure": {"cell": {"a": 6.731}, "sites": [["Mn", "4a", 0, 0, 0], ["Fe", "16e", 0.6241, 0.6241, 0.6241], ["Ru", "4c", 0.25, 0.25, 0.25]], "relaxed_in": "r²SCAN", "starting_structure": "a calculated one from the Alexandria database"}, "ground_state": {"method": "r²SCAN", "program": "dft", "energy_above_hull_meV_per_atom": 151, "magnetic_order": "ferrimagnetic", "kind_of_order_is_decided_in_this_method": false}, "notes_on_the_results": {"notes": ["In the calculated order, spins are parallel out to 2.40 Å, and opposed in all of the Fe–Mn pairs at 2.79 Å. The real crystal's pattern can be another.", "Spin–orbit coupling is added to the collinear state by second variation. In r²SCAN the spin moments within atomic spheres are Mn −4.01, Fe 2.69, Ru 0.88 μB.", "The crystal and its order are cubic, so to second order in the coupling no direction is favoured. The fourth-order constant that is left isn't calculated. In a metal it is usually some hundredths of a MJ/m³, but can be much more where an atom has a large orbital moment.", "The remaining notes are on the crystal's structure and ground state.", "The magnetic order is undecided, since the lowest states are too close to rank with confidence.", "The ground state leaves out spin–orbit coupling, which is strong on Ru, and can change or remove the moments, and with them the order and any gap."]}, "run_times": {"this_property": ["r²SCAN single point with force-theorem magnetic anisotropy (6 atoms, 8×8×8 k-mesh, spin-polarised): 23 s on 4 vCPUs (AMD EPYC)."]}}